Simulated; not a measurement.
{"formula": "Ag2MgO4", "space_group": "I4_1/a", "property": "orbital make-up of the electronic states", "method": {"name": "r²SCAN, with Löwdin's projections of the states", "program": "our DFT code", "known_error": "In our tests on 61 crystals, our DFT code and VASP agreed within 0.05 eV on a centre and 1 point on a share nine times in ten, but another choice of orbitals often changes a share by 10 to 60% of itself, and typically moves a centre by 0.1 eV, or by 0.3 for an early metal's d and 0.7 for a metal's p."}, "notes": ["Our DFT code projects the states on free atoms' orbitals, made orthogonal by Löwdin's method, and our own script averages over energy, so counts and shares are approximate.", "A shell's centre is the mean energy of the middle 80% of its filled states, over all its element's atoms, and its marks are the means around their 10% and 90% points. Its count includes its share of the bonds, so a formally empty shell has one too.", "What a shell has below the lowest energy that is counted, as in the 2s bands of N, O and F, is left out, so its count can be short.", "Energies are from the valence-band top, and states are counted down to −12 eV. A shell may have gaps between its marks, so its centre is a mean and needn't be a level. Weight in a distant band can pull a mark far out, and the centre too.", "The shares of the highest filled and the lowest empty state are means over any states that are degenerate with them. Those within 0.3 eV can differ, since a flatter band nearby can outweigh that state.", "The rest of the states lies in shells that aren't named, such as most elements' outer s, or in no orbital, as between the atoms. Most metals' empty p shells aren't projected on, so their neighbours' counts and shares take in part of that weight.", "The remaining notes are on the crystal's structure and ground state.", "In our tests on oxides and fluorides of Cu or Ag that is beyond divalent, the gap in r²SCAN was typically 45 to 65% narrower than HSE06's, which may itself be too wide."], "structure": {"origin_choice": 2, "cell": {"a": 5.626, "c": 10.077}, "sites": [["Ag", "8c", 0, 0, 0], ["Mg", "4b", 0, 0.25, 0.625], ["O", "16f", 0.1757, 0.0654, 0.8303]], "relaxed_in": "r²SCAN", "starting_structure": "a calculated one from the Alexandria database"}, "values": {"filled_shells": {"Ag 4d": {"electrons_per_atom": 9.1, "centre_eV": -4.08, "lower_mark_eV": -5.9, "upper_mark_eV": -1.2}, "O 2p": {"electrons_per_atom": 5.0, "centre_eV": -2.16, "lower_mark_eV": -5.6, "upper_mark_eV": -0.3}}, "shares_within_0.3_eV_of_the_valence_band_top_percent": {"O 2p": 81, "Ag 4d": 16, "the rest": 3}, "shares_within_0.3_eV_of_the_conduction_band_bottom_percent": {"O 2p": 57, "Ag 4d": 37, "the rest": 6}, "shares_of_the_highest_filled_state_percent": {"O 2p": 68, "Ag 4d": 28, "the rest": 4}, "shares_of_the_lowest_empty_state_percent": {"O 2p": 56, "Ag 4d": 38, "the rest": 6}}, "ground_state": {"method": "r²SCAN", "program": "our DFT code", "energy_above_hull_meV_per_atom": 88, "magnetic_order": "none"}, "run_times": {"this_property": ["Our DFT code, r²SCAN single point with density of states (14 atoms, 5×5×5 k-mesh, 11×11×11 k-mesh for the density of states): 12 s on 16 vCPUs (AMD EPYC)."]}}